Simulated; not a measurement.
{"formula": "Nd3NiAlS7", "space_group": "P6_3", "property": "orbital make-up of the electronic states", "method": {"name": "r²SCAN, with Löwdin's projections of the states", "program": "our DFT code", "known_error": "In our tests on 61 crystals, our DFT code and VASP agreed within 0.05 eV on a centre and 1 point on a share nine times in ten, but another choice of orbitals often changes a share by 10 to 60% of itself, and typically moves a centre by 0.1 eV, or by 0.3 for an early metal's d and 0.7 for a metal's p."}, "notes": ["Our DFT code projects the states on free atoms' orbitals, made orthogonal by Löwdin's method, and our own script averages over energy, so counts and shares are approximate.", "A shell's centre is the mean energy of the middle 80% of its filled states, over all its element's atoms, and its marks are the means around their 10% and 90% points. Its count includes its share of the bonds, so a formally empty shell has one too.", "Energies are from the valence-band top, and states are counted down to −12 eV, or −17 for Nd 5d, Al 3p and S 3p. A shell may have gaps between its marks, so its centre is a mean and needn't be a level. Weight in a distant band can pull a mark far out, and the centre too.", "The shares of the highest filled and the lowest empty state are means over any states that are degenerate with them. Those within 0.3 eV can differ, since a flatter band nearby can outweigh that state.", "The rest of the states lies in shells that aren't named, such as most elements' outer s, or in no orbital, as between the atoms. Most metals' empty p shells aren't projected on, so their neighbours' counts and shares take in part of that weight.", "The d shell of Nd is wide enough to take in part of the neighbours' states, so its weight in the filled states can be too high.", "The remaining notes are on the crystal's structure and ground state.", "Nd is calculated as trivalent, with its 4f electrons held in the core, so their moment and levels are left out. Its PAW file is pslibrary's, regenerated with an added f projector that was set by agreement with VASP.", "r²SCAN can choose the wrong magnetic order, or give one to a crystal that really has none."], "caution": "The crystal's structure or ground state is in some doubt; see the notes after the results.", "values": {"filled_shells": {"Nd 5d": {"electrons_per_atom": 1.8, "centre_eV": null, "lower_mark_eV": null, "upper_mark_eV": -1.2}, "Ni 3d": {"electrons_per_atom": 8.5, "centre_eV": -2.18, "lower_mark_eV": -4.1, "upper_mark_eV": -0.8}, "Al 3p": {"electrons_per_atom": 1.6, "centre_eV": null, "lower_mark_eV": null, "upper_mark_eV": -2.0}, "S 3p": {"electrons_per_atom": 4.8, "centre_eV": -2.3, "lower_mark_eV": -4.3, "upper_mark_eV": -0.8}}, "shares_within_0.3_eV_of_the_valence_band_top_percent": {"S 3p": 73, "Ni 3d": 20, "Nd 5d": 4, "the rest": 3}, "shares_within_0.3_eV_of_the_conduction_band_bottom_percent": {"Ni 3d": 62, "S 3p": 23, "Nd 5d": 10, "the rest": 5}, "shares_of_the_highest_filled_state_percent": {"S 3p": 78, "Ni 3d": 16, "Nd 5d": 3, "the rest": 2}, "shares_of_the_lowest_empty_state_percent": {"Ni 3d": 63, "S 3p": 20, "Nd 5d": 11, "the rest": 6}}, "structure": {"cell": {"a": 9.877, "c": 6.203}, "sites": [["Nd", "6c", 0.1538, 0.3759, 0], ["Ni", "2a", 0, 0, 0.3219], ["Al", "2b", "1/3", "2/3", 0.4237], ["S", "2b", "1/3", "2/3", 0.7821], ["S", "6c", 0.0952, 0.2264, 0.5834], ["S", "6c", 0.0943, 0.5709, 0.2787]], "relaxed_in": "r²SCAN", "starting_structure": "a calculated one from the Materials Project"}, "ground_state": {"method": "r²SCAN", "program": "our DFT code", "energy_above_hull_meV_per_atom": 0, "magnetic_order_without_4f_moments": "antiferromagnetic"}, "notes_on_the_results": {"notes": ["Part of Nd 5d lies far down, among the s bands, which pull its lower mark down to −11.4 eV, and can pull its centre too, which comes out at −3.50 eV, so neither is given as a value.", "Part of Al 3p lies far down, among the s bands, which pull its lower mark down to −12.1 eV, and can pull its centre too, which comes out at −6.51 eV, so neither is given as a value.", "The remaining notes are on the crystal's structure and ground state.", "Without a U, the gap in r²SCAN of a compound with moments on an open d shell can be several times too narrow."]}, "run_times": {"this_property": ["Our DFT code, r²SCAN single point with density of states (24 atoms, 36 k-points, 441-point k-mesh for the density of states, spin-polarised): 2.8 min on 16 vCPUs (AMD EPYC)."]}}